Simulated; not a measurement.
{"series": "desorption of a group V dimer, as the top layers change (reaction: 2 Bi (top layer) → Bi₂(g) + a dimer vacancy; crystal: Si; face: (001)-2×1; cover of the other sites: none; strain: strained by −3.0% in its plane; at the two atoms of one dimer (bare Bi and bare Bi))", "what_changes": "the top layers", "about": "These values are gathered from the members' own records, and the series may have further members that aren't given here. A pair of members is compared in the methods that have both. The methods disagree on it if two put it in opposite orders, each by more than any stated margin, and it's otherwise too close to tell if one is within that margin. Signs are counted likewise. A percentage is null where the mean size is within the margin. Agreement between methods doesn't show that they're right.", "quantities": [{"quantity": "the reaction energy, in eV", "methods_and_checks": ["Plane-wave PAW DFT on slabs in the DFT code, with no zero-point terms. A learned potential proposed the structures, r²SCAN+rVV10 converged them, and any other method is a single point on those. This sort of step hasn't been checked against measurements. Where 17 of our saddles' energies from the gas were set against experiments, mostly for small molecules on silicon and metals, r²SCAN+rVV10 was off by 0.38 eV on average (70% of their mean size), and too low in 16. On the same structures the error was 0.30 eV (55%) in rev-vdW-DF2, 0.28 eV (51%) in RPBE. RPBE has no dispersion term, so can put a state that dispersion binds, as it does a large adsorbed molecule, far too high. The methods' agreement is therefore also counted without it."], "members": [{"member": "one whole layer of the element that leaves", "note": "Its own record lists a doubt.", "r²SCAN+rVV10": 2.36, "HSE06-D3(BJ)": 3.44, "rev-vdW-DF2": 1.79, "RPBE": 0.43}, {"member": "the crystal's own", "note": "The program warned of one of its states in rev-vdW-DF2.", "r²SCAN+rVV10": 4.61, "HSE06-D3(BJ)": 5.55, "rev-vdW-DF2": 4.39}]}]}